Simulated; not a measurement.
{"formula": "Ba2Ag6As5", "space_group": "I4/mmm", "property": "relaxed structure and formation energy", "method": {"name": "r²SCAN", "program": "dft", "known_error": "On compounds other than oxides and halides in our tests, it missed measured formation enthalpies by 0.06 eV per atom and volumes by 1.6% on average. Its competing phases and elements may have used any of our builds. Put on one zero, their energies agreed within 0.13 meV per atom in nine of ten, but about one magnetic run in fifty ended in another state."}, "notes": ["A learned potential took the relaxation's first steps, and DFT finished it. No distortion of lower symmetry was looked for, except any that an order of spins or orbitals brings, so the crystal may be unstable against one.", "The hull is built from a list of measured and predicted phases of these elements, in the same method. Most of those were relaxed by a learned potential and then loosely by DFT, which in a few left the potential's cell as it was.", "In our tests the cohesive energies of 22 transition metals missed by 0.4 eV per atom on average, and a compound carries its elements' errors in proportion.", "The states at the Fermi level are averaged over about 0.1 eV.", "A label such as Ag1 counts that element's sites, in the structure's order.", "The formation energy is relative to bcc Ba, fcc Ag and black As (not its usual form).", "Our list of phases has no other structure of this formula, so none was compared."], "values": {"formation_energy_eV_per_atom": -0.434, "energy_above_hull_meV_per_atom": 36, "cohesive_energy_eV_per_atom": 3.18, "band_gap_eV": 0.0, "states_at_fermi_level_per_eV_per_atom": 0.21, "unenhanced_sommerfeld_coefficient_mJ_per_K2_per_mol_of_atoms": 0.49, "density_g_per_cm3": 7.28, "volume_Å3_per_atom": 22.75, "magnetic_order": "none", "dimensions_of_bonding": 3, "is_polar": false, "nearest_neighbours_Å": {"As–As": 2.51, "Ag–As": 2.72, "Ba–As": 3.44}, "neighbours": {"Ba": "8 As (4 at 3.44 and 4 at 3.51 Å) [1 more As at 4.18 Å]", "Ag1": "4 As at 2.74 Å and 4 Ag at 3.24 Å [AgAs₄ tetrahedron, angles 107 to 114°]", "Ag2": "4 As (2 at 2.72 and 2 at 2.77 Å) and 5 Ag (1 at 2.93 and 4 at 3.24 Å) [AgAs₄ tetrahedron, angles 108 to 115°]", "As1": "8 Ag at 2.72 Å", "As2": "1 As at 2.51 Å, 4 Ag at 2.74 Å and 4 Ba at 3.51 Å", "As3": "1 As at 2.51 Å, 4 Ag at 2.77 Å and 4 Ba at 3.44 Å"}, "shortest_distances_of_other_pairs_Å": {"Ba–Ag": 3.55}, "lowest_mixture_of_other_formulas": [{"formula": "BaAs3", "space_group": "C2/m", "share_of_atoms": 0.462, "formation_energy_eV_per_atom": -0.78, "structure_is_from": "the Materials Project"}, {"formula": "Ag", "share_of_atoms": 0.423}, {"formula": "BaAgAs", "space_group": "P6_3/mmc", "share_of_atoms": 0.115, "formation_energy_eV_per_atom": -0.946, "structure_is_from": "the Materials Project"}], "energy_above_that_mixture_meV_per_atom": 36}, "structure": {"cell": {"a": 4.586, "c": 28.128}, "sites": [["Ba", "4e", 0, 0, 0.1487], ["Ag", "4d", 0, 0.5, 0.25], ["Ag", "8g", 0, 0.5, 0.0521], ["As", "2a", 0, 0, 0], ["As", "4e", 0, 0, 0.3032], ["As", "4e", 0, 0, 0.3925]], "relaxed_in": "r²SCAN", "before_relaxation": {"source": "a calculated one, made by putting other elements into a structure from the Materials Project or the Crystallography Open Database and relaxing it with the learned potential PET-OMat", "space_group": "I4/mmm", "cell": {"a": 4.633, "c": 28.287}, "sites": [["Ba", "4e", 0, 0, 0.1501], ["Ag", "4d", 0, 0.5, 0.25], ["Ag", "8g", 0, 0.5, 0.0528], ["As", "2a", 0, 0, 0], ["As", "4e", 0, 0, 0.3024], ["As", "4e", 0, 0, 0.3929]]}}, "notes_on_the_results": {"notes": ["Through its 8 As, Ba shares faces with 4 Ba, edges with 4 Ba and 8 Ag, and corners with 16 Ag. Through its 4 As, Ag1 shares edges with 4 Ba and 4 Ag, and corners with 8 Ba and 4 Ag (Ag–As–Ag 114°). Through its 4 As, Ag2 shares edges with 2 Ba and 5 Ag, and corners with 4 Ba and 10 Ag (Ag–As–Ag 107 to 180°).", "No lower state came from starting with parallel spins."]}, "run_times": {"relaxation_and_ground_state": ["The learned potential PET-MAD, first guess at the structure, which DFT may not use (13 atoms): 14 s on 4 vCPUs (Intel Xeon).", "r²SCAN single point, 3 runs (13 atoms): from 12 s (49 k-points, spin-polarised) to 27 s (288 k-points) on 4 vCPUs (Intel Xeon), summing to 59 s.", "r²SCAN single point, 2 runs (13 atoms, 128 k-points, light settings): 3 s and 4 s (spin-polarised) on 16 vCPUs (AMD EPYC).", "r²SCAN relaxation (13 atoms, 128 k-points, 5 steps): 3 s on one H100 GPU.", "r²SCAN single point with band energies (13 atoms, 144 k-points, bands at 91 k-points): 43 s on 4 vCPUs (Intel Xeon 6975P-C).", "Together these used 9.6 vCPU-minutes and 3 s of an H100."]}}